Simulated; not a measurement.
{"material": "amorphous Sc₂O₃", "defect": "Si in place of Sc", "method": "These results are calculated by density functional theory, in the hybrid HSE06 unless a key names another functional. The film is modelled by 6 periodic cells, with no surface, which were chosen from 11 for a low energy and a wide gap. First the learned potential PET-MAD-S 1.6 quenched them from the melt at about 300 K/ps, with springs to keep hot anions from pairing. r²SCAN then aged each by keeping whichever of over 100 local disturbances lowered it, and r²SCAN+rVV10 relaxed it to zero stress. Plain r²SCAN then relaxed its atoms once more. Each site is a random Sc atom of a cell. The film only relaxes about the defect, and isn't melted or annealed with it, so an impurity that was there during growth may be bonded otherwise. Our plane-wave PAW DFT code relaxed each charge at fixed volume and spin, first in r²SCAN (500 eV) from distorted starts and from the neighbouring charges' structures, and then in HSE06 (450 eV) from the best of those, at Γ. Spin–orbit coupling and zero-point motion are left out. Charged cells have Kumagai and Oba's correction, and vertical levels that of Gake et al., both in our own code, with the film's dielectric constants from perturbation theory in r²SCAN, at Γ in one to three of its cells.", "known_error": "In our tests, mostly on vacancies, H and main-group guests in oxides and nitrides, a site's thermodynamic level in HSE06 moved by 0.05 eV in VASP at the same structures (root mean square), by 0.2 in a cell four times as large, and by 0.2 with 60% more starts, which moved a mean of six sites by 0.1. Most hardly moved, and a few by 1 eV or more. Those starts moved HSE06's vertical levels by 0.4 eV, and formation energies in both HSE06 and r²SCAN by 0.2, apart from two sites in Si₃N₄. Where we compared them, HSE06's gaps of such cells lay from about 1.5 eV under measured ones (SiO₂ and AlN) to about 1 over (Nb₂O₅), so whether a level near an edge is in a real film's gap isn't settled.", "check_against_measurements": "In HSE06, eleven vertical levels in amorphous oxides were 0.9 eV from measured absorption, photoemission and detrapping energies (root mean square), which misses our bar of 0.6, though an absorption also has the attraction that these leave out. The error in a change was 1.2 eV, against 2.1 for predicting none. HSE06's thermodynamic levels in two silicate glasses failed against redox potentials in melts: under 80% of pairs were in order, and changes were worse than predicting none. A melt compensates each charge and these cells don't, and the errors follow the defect's charge, by about 1 eV for each unit.", "definitions": "A level is the Fermi level at which two relaxed charges are equal in energy, whatever barrier lies between them. A vertical level keeps the atoms of its first charge, and has no attraction between electron and hole. Each method's edges are its own highest filled and lowest empty levels of the same cell with nothing added. They can be tail states, and they and the film's own traps can lie on the miscoordinated atoms that a fast quench leaves. U is the level at which a charge gains an electron less that at which it loses one. It is given only at sites where every carrier is on or beside the defect, and the spin on the Si changes in both steps with no bond between anions made or broken, so its mean needn't be the difference of the mean levels. A carrier counts as spread if under about half of it lies in a sphere of 15 atoms' volume. So small a cell can't hold a shallow, hydrogen-like state. A state with no unpaired electron is spin-restricted. Each method has its own state of each charge, which is the lowest that it found, except that one with a spread carrier has to be 0.7 eV lower to count, and one with a carrier trapped elsewhere 0.5 eV. Charges that weren't tried can be lower, as the film itself can trap further carriers. A bond is any contact within 0.45 Å of the covalent radii's sum that no third atom bridges at over 80°. Formation energies have the Fermi level at the method's own valence edge, and exchange atoms with Si and hcp Sc. They leave out what the glass itself gained, where undoing the defect shows a gain. If the Si held all the change, its formal valence would be the charge plus 3. An atom's spin or share is that in its Voronoi cell.", "charges_tried": ["+1", "0", "−1"], "site": "6 of 6", "place_angstrom": [9.24, 10.09, 2.96], "bonds_of_the_Sc_that_was_there_in_r2scan": "O at 2.01, O at 2.03, O at 2.08, O at 2.13, O at 2.17, O at 2.27 Å", "the_host_cells_atoms_by_number_of_bonds_in_r2scan": {"O": {"3": 11, "4": 47, "5": 5}, "Sc": {"5": 11, "6": 26, "7": 5}}, "structure_before_relaxing_made_from_the_r2scan_host": {"lattice_angstrom": [[10.749, 0.004, 0.119], [0.006, 10.828, -0.389], [0.119, -0.389, 11.073]], "positions_angstrom": {"O1": [7.87, 3.09, 1.65], "O2": [8.05, 6.37, 4.39], "O3": [10.41, 5.9, 5.78], "O4": [9.61, 8.1, 2.52], "O5": [0.47, 0.42, 10.65], "O6": [5.82, 0.09, 9.94], "O7": [10.68, 8.54, 6.09], "O8": [8.49, 8.98, 4.66], "O9": [9.65, 0.44, 4.93], "O10": [7.33, 9.63, 2.13], "O11": [8.49, 6.71, 7.61], "O12": [3.04, 10.02, 10.82], "O13": [5.06, 10.69, 5.31], "O14": [1.41, 7.15, 3.74], "O15": [2.46, 1.36, 5.03], "O16": [10.0, 0.78, 2.23], "O17": [8.26, 1.19, 7.16], "O18": [8.86, 2.32, 9.85], "O19": [8.72, 3.81, 4.57], "O20": [0.76, 10.02, 3.03], "O21": [8.19, 4.95, 10.36], "O22": [0.47, 8.38, 8.57], "O23": [3.87, 9.91, 2.3], "O24": [2.87, 8.77, 5.28], "O25": [8.31, 9.67, 8.05], "O26": [4.74, 6.94, 1.35], "O27": [3.66, 5.22, 3.93], "O28": [5.63, 8.47, 4.0], "O29": [10.45, 9.1, -0.01], "O30": [10.24, 5.45, 3.1], "O31": [7.9, 7.93, 10.43], "O32": [3.59, 4.81, 8.78], "O33": [10.65, 6.36, 0.24], "O34": [5.71, 0.81, 1.76], "O35": [0.77, 2.86, 8.81], "O36": [5.37, 4.53, 0.22], "O37": [4.52, 6.53, 6.08], "O38": [5.31, 8.5, 7.76], "O39": [2.96, -0.4, 8.24], "O40": [6.33, 2.83, 9.13], "O41": [6.06, 6.21, 9.04], "O42": [3.1, 2.01, 10.81], "O43": [4.62, 3.0, 5.43], "O44": [2.4, 5.02, 1.35], "O45": [8.42, 0.02, 10.83], "O46": [0.68, 5.55, 8.78], "O47": [0.11, 0.12, 7.93], "O48": [1.96, 4.44, 5.77], "O49": [3.23, 2.32, 8.07], "O50": [1.15, 3.18, 3.33], "O51": [1.83, 8.14, 1.21], "O52": [6.68, 4.62, 6.57], "O53": [9.13, 4.09, 7.77], "O54": [2.13, 7.05, 7.15], "O55": [10.56, 2.51, 5.88], "O56": [5.52, 8.52, 10.67], "O57": [10.68, 3.56, 0.59], "O58": [6.91, 1.3, 4.12], "O59": [7.58, 6.55, 1.63], "O60": [3.23, 7.63, 9.7], "O61": [6.18, 4.54, 3.26], "O62": [4.07, 2.88, 2.43], "O63": [1.91, 1.2, 2.07], "Sc64": [10.06, 7.41, 4.41], "Sc65": [0.09, 4.18, 4.66], "Sc66": [9.51, 1.89, 0.65], "Sc67": [7.46, 0.83, 9.07], "Sc68": [2.32, 8.95, 3.33], "Sc69": [8.28, 4.92, 2.87], "Sc70": [6.18, 2.53, 2.78], "Sc71": [9.14, 7.6, 0.65], "Sc72": [4.33, 9.62, 9.21], "Sc73": [4.37, 3.19, 9.66], "Sc74": [5.67, 10.42, 3.31], "Sc75": [8.39, 1.95, 5.29], "Sc76": [3.9, 1.34, 6.37], "Sc77": [4.17, 6.64, 8.16], "Sc78": [3.02, 3.25, 4.24], "Sc79": [0.97, 10.42, 0.84], "Sc80": [5.35, 4.88, 5.12], "Sc81": [6.25, 6.8, 0.02], "Sc82": [10.0, 2.2, 7.77], "Sc83": [7.33, 7.86, 3.26], "Sc84": [7.17, 3.7, -0.13], "Sc85": [10.22, 4.27, 10.02], "Sc86": [0.98, 6.3, 1.9], "Sc87": [4.82, 8.74, 5.77], "Sc88": [7.22, 7.95, 8.52], "Sc89": [1.62, 9.13, 6.96], "Sc90": [6.76, 10.26, 0.19], "Sc91": [7.28, 4.61, 8.44], "Sc92": [1.68, 3.15, 1.28], "Sc93": [10.01, 9.87, 9.41], "Sc94": [1.87, 1.11, 9.23], "Sc95": [1.27, 7.26, 10.09], "Sc96": [8.44, 5.31, 6.04], "Sc97": [4.36, 5.07, 1.99], "Sc98": [3.74, 8.54, 0.66], "Sc99": [0.73, 1.2, 3.98], "Sc100": [2.01, 4.13, 7.79], "Sc101": [3.73, 1.02, 1.32], "Sc102": [9.27, 10.05, 6.22], "Sc103": [10.61, 6.81, 7.54], "Sc104": [2.6, 6.42, 5.29], "Si105": [9.24, 10.09, 2.96]}}, "gap_in_hse06_ev": 5.51, "gap_in_r2scan_ev": 4.24, "levels": [{"charges": "+1/0", "above_valence_edge_in_hse06_ev": 4.83, "below_conduction_edge_in_hse06_ev": 0.68, "above_valence_edge_in_r2scan_ev": 3.97, "notes_on_hse06": ["Here a carrier lies mainly on the film's atoms beyond the defect's first neighbours at charge 0, in a trap that the film has anyway or that the defect made."]}, {"charges": "0/−1", "above_valence_edge_in_hse06_ev": 4.68, "below_conduction_edge_in_hse06_ev": 0.83, "above_valence_edge_in_r2scan_ev": 3.91, "notes_on_hse06": ["Here a carrier lies mainly on the film's atoms beyond the defect's first neighbours at charge 0, in a trap that the film has anyway or that the defect made."]}, {"charges": "+1/−1", "above_valence_edge_in_hse06_ev": 4.75, "below_conduction_edge_in_hse06_ev": 0.76, "above_valence_edge_in_r2scan_ev": 3.94}], "vertical_levels": [{"from_charge": "−1", "to_charge": "0", "above_valence_edge_in_hse06_ev": 1.46, "below_conduction_edge_in_hse06_ev": 4.05}], "states_in_hse06": [{"charge": "+1", "unpaired_electrons": 0, "lowest_of_the_charges_tried_at_fermi_levels": "below 4.75 eV", "formation_energy_in_r2scan_ev": -0.42, "correction_included_in_hse06_ev": 0.05, "bonds_of_the_added_Si": "O at 1.61, O at 1.63, O at 1.66, O at 1.66 Å", "unpaired_electrons_tried_in_either_method": [0], "starts": {"HSE06": 1, "r²SCAN": 8}, "largest_force_ev_per_angstrom": 0.025, "relaxed_positions_of_atoms_that_moved_over_0.15_angstrom": {"O2": [7.1, 6.19, 4.23], "O3": [10.31, 6.08, 5.63], "O4": [9.41, 8.75, 2.63], "O7": [10.9, 9.05, 5.74], "O8": [8.48, 8.18, 5.16], "O9": [8.98, 0.09, 4.64], "O10": [7.37, 10.0, 2.26], "O16": [9.73, 0.52, 2.18], "O19": [8.73, 3.97, 4.47], "O20": [0.92, 10.09, 3.08], "O22": [0.24, 8.16, 8.44], "O24": [2.98, 8.68, 5.35], "O26": [4.72, 6.86, 1.2], "O28": [5.7, 8.68, 4.0], "O30": [9.9, 6.11, 2.9], "O32": [3.77, 4.7, 8.79], "O34": [5.59, 0.8, 1.63], "O35": [0.85, 2.74, 8.77], "O36": [5.37, 4.17, 0.31], "O39": [2.8, -0.56, 8.38], "O43": [4.56, 3.17, 5.54], "O46": [0.95, 5.42, 8.93], "O47": [-0.12, 0.12, 7.97], "O48": [1.83, 4.43, 5.88], "O49": [3.32, 2.19, 8.12], "O50": [1.05, 3.33, 3.4], "O52": [6.92, 4.72, 6.48], "O53": [9.58, 4.25, 7.84], "O54": [1.97, 6.96, 7.08], "O55": [10.38, 2.23, 5.67], "O58": [6.66, 1.57, 4.07], "O59": [7.56, 6.78, 1.65], "O61": [6.06, 4.43, 3.02], "O62": [3.88, 2.84, 2.45], "O63": [1.69, 1.22, 2.04], "Sc64": [10.35, 7.74, 4.32], "Sc65": [-0.04, 4.12, 4.87], "Sc68": [2.43, 8.99, 3.42], "Sc69": [8.1, 4.98, 2.79], "Sc70": [6.09, 2.56, 2.47], "Sc73": [4.5, 3.05, 9.67], "Sc74": [5.59, 10.59, 3.36], "Sc75": [8.24, 2.05, 5.19], "Sc76": [3.97, 1.47, 6.34], "Sc77": [4.32, 6.54, 8.22], "Sc79": [0.93, 10.28, 0.9], "Sc80": [5.51, 4.96, 5.02], "Sc81": [6.32, 6.95, 0.02], "Sc83": [7.38, 7.95, 3.39], "Sc89": [1.59, 8.98, 6.98], "Sc90": [6.7, 10.37, 0.1], "Sc91": [7.6, 4.79, 8.31], "Sc96": [8.28, 6.04, 5.76], "Sc100": [2.17, 4.0, 7.86], "Sc103": [10.66, 6.35, 7.6], "Si105": [8.92, 10.33, 2.73]}}, {"charge": "0", "unpaired_electrons": 1, "carriers": "some trapped elsewhere in the film", "formation_energy_in_r2scan_ev": 3.55, "bonds_of_the_added_Si": "O at 1.61, O at 1.63, O at 1.65, O at 1.66 Å", "atoms_with_most_spin": [{"atom": "Sc67", "spin": 0.32, "from_the_added_atom_angstrom": 5.7, "bonds": "O at 2.03, O at 2.19, O at 2.21, O at 2.21, O at 2.25, O at 2.45 Å"}, {"atom": "Sc84", "spin": 0.31, "from_the_added_atom_angstrom": 5.6, "bonds": "O at 2.00, O at 2.01, O at 2.03, O at 2.10, O at 2.22 Å"}], "unpaired_electrons_tried_in_either_method": [1], "starts": {"HSE06": 2, "r²SCAN": 19}, "largest_force_ev_per_angstrom": 0.02, "relaxed_positions_of_atoms_that_moved_over_0.15_angstrom": {"O2": [7.09, 6.19, 4.22], "O3": [10.33, 6.09, 5.62], "O4": [9.41, 8.75, 2.62], "O7": [10.9, 9.05, 5.75], "O8": [8.48, 8.17, 5.15], "O9": [8.96, 0.08, 4.64], "O10": [7.37, 10.0, 2.25], "O16": [9.74, 0.54, 2.2], "O18": [9.03, 2.36, 9.75], "O19": [8.73, 3.99, 4.49], "O20": [0.91, 10.09, 3.08], "O22": [0.24, 8.15, 8.44], "O24": [2.98, 8.68, 5.35], "O26": [4.72, 6.85, 1.19], "O28": [5.71, 8.69, 4.0], "O30": [9.9, 6.13, 2.9], "O32": [3.75, 4.71, 8.8], "O34": [5.56, 0.77, 1.69], "O35": [0.87, 2.74, 8.75], "O36": [5.35, 4.1, 0.33], "O39": [2.8, -0.56, 8.38], "O40": [6.44, 2.97, 8.96], "O43": [4.55, 3.18, 5.53], "O46": [0.92, 5.41, 8.92], "O47": [-0.09, 0.11, 7.96], "O48": [1.84, 4.43, 5.88], "O49": [3.33, 2.19, 8.12], "O50": [1.05, 3.34, 3.4], "O52": [6.9, 4.74, 6.47], "O53": [9.58, 4.24, 7.76], "O54": [1.98, 6.96, 7.09], "O55": [10.38, 2.21, 5.65], "O58": [6.67, 1.59, 4.05], "O59": [7.56, 6.78, 1.64], "O61": [6.05, 4.43, 3.03], "O62": [3.87, 2.84, 2.44], "O63": [1.7, 1.22, 2.04], "Sc64": [10.34, 7.75, 4.32], "Sc65": [-0.04, 4.11, 4.9], "Sc67": [7.4, 0.98, 9.07], "Sc69": [8.1, 4.98, 2.79], "Sc70": [6.1, 2.57, 2.44], "Sc73": [4.51, 3.06, 9.65], "Sc74": [5.59, 10.6, 3.35], "Sc75": [8.24, 2.05, 5.2], "Sc76": [3.97, 1.48, 6.34], "Sc77": [4.32, 6.54, 8.22], "Sc79": [0.93, 10.29, 0.89], "Sc80": [5.5, 4.97, 5.02], "Sc81": [6.34, 6.97, 0.01], "Sc83": [7.39, 7.95, 3.4], "Sc89": [1.58, 8.98, 6.99], "Sc90": [6.69, 10.42, 0.09], "Sc91": [7.58, 4.76, 8.31], "Sc96": [8.29, 6.0, 5.75], "Sc100": [2.16, 4.01, 7.87], "Sc103": [10.63, 6.35, 7.6], "Si105": [8.92, 10.33, 2.73]}}, {"charge": "−1", "unpaired_electrons": 0, "carriers": "on or beside the defect", "lowest_of_the_charges_tried_at_fermi_levels": "above 4.75 eV", "formation_energy_in_r2scan_ev": 7.46, "correction_included_in_hse06_ev": 0.06, "bonds_of_the_added_Si": "O at 1.67, O at 1.68, O at 1.70, Sc at 2.96, Sc at 3.14 Å", "other_minima": [{"uncorrected_energy_over_this_in_hse06_ev": 0.21, "unpaired_electrons": 0}, {"uncorrected_energy_over_this_in_hse06_ev": 0.54, "unpaired_electrons": 2, "carriers": "some trapped elsewhere in the film"}], "unpaired_electrons_tried_in_either_method": [0, 2], "starts": {"HSE06": 3, "r²SCAN": 33}, "largest_force_ev_per_angstrom": 0.042, "relaxed_positions_of_atoms_that_moved_over_0.15_angstrom": {"O1": [7.97, 3.11, 1.51], "O2": [7.12, 6.2, 4.15], "O3": [10.17, 6.13, 5.54], "O4": [9.18, 8.84, 2.54], "O5": [0.39, 0.25, 10.7], "O6": [5.46, 0.62, 9.43], "O7": [10.83, 9.12, 5.72], "O8": [8.43, 8.31, 5.11], "O9": [9.06, 0.18, 4.64], "O10": [6.16, 8.74, 1.64], "O11": [8.5, 6.79, 7.75], "O16": [9.8, 0.57, 2.22], "O19": [8.77, 3.84, 4.37], "O21": [8.52, 4.99, 10.27], "O22": [0.2, 8.17, 8.45], "O23": [3.82, 10.05, 2.38], "O25": [8.17, 9.73, 8.02], "O26": [4.62, 6.69, 0.91], "O28": [5.77, 8.69, 4.16], "O29": [10.6, 8.95, -0.01], "O30": [9.95, 6.33, 2.71], "O31": [8.13, 8.06, 10.56], "O32": [3.87, 4.59, 8.79], "O33": [10.89, 6.35, 0.21], "O34": [5.63, 0.71, 1.62], "O36": [5.41, 3.76, 0.39], "O39": [2.72, -0.56, 8.35], "O40": [6.59, 3.06, 8.99], "O41": [6.26, 6.25, 9.18], "O42": [3.0, 1.89, 10.85], "O43": [4.51, 3.21, 5.55], "O45": [8.28, 0.07, 10.77], "O46": [1.01, 5.42, 8.86], "O47": [-0.16, 0.12, 8.03], "O48": [1.82, 4.46, 5.89], "O49": [3.26, 2.14, 8.09], "O50": [0.99, 3.31, 3.45], "O51": [2.04, 8.17, 1.33], "O52": [6.94, 4.88, 6.46], "O53": [9.63, 4.27, 7.75], "O54": [1.79, 7.01, 6.97], "O55": [10.39, 2.21, 5.75], "O56": [5.65, 8.73, 10.34], "O58": [6.64, 1.58, 4.04], "O61": [6.07, 4.38, 3.03], "O62": [3.88, 2.79, 2.48], "O63": [1.7, 1.18, 2.09], "Sc64": [10.3, 7.89, 4.2], "Sc65": [-0.09, 4.1, 4.97], "Sc67": [7.39, 0.92, 8.97], "Sc69": [8.1, 4.93, 2.81], "Sc70": [6.12, 2.53, 2.36], "Sc71": [9.34, 7.47, 0.83], "Sc73": [4.62, 2.75, 9.61], "Sc75": [8.21, 2.03, 5.16], "Sc76": [3.92, 1.47, 6.3], "Sc77": [4.43, 6.47, 8.32], "Sc78": [2.95, 3.39, 4.27], "Sc79": [0.93, 10.26, 0.94], "Sc80": [5.5, 4.97, 5.02], "Sc81": [6.38, 7.18, 0.15], "Sc84": [7.32, 3.83, -0.28], "Sc85": [10.43, 4.22, 10.03], "Sc86": [1.17, 6.35, 1.89], "Sc88": [7.19, 8.08, 8.68], "Sc89": [1.49, 9.01, 6.95], "Sc90": [6.87, 10.16, 0.4], "Sc91": [7.66, 4.86, 8.28], "Sc93": [9.9, 9.72, 9.45], "Sc94": [1.81, 1.02, 9.34], "Sc95": [1.34, 7.23, 9.95], "Sc96": [8.19, 6.36, 5.79], "Sc97": [4.37, 4.93, 1.85], "Sc98": [3.93, 8.62, 0.68], "Sc100": [2.24, 3.98, 7.87], "Sc101": [3.61, 0.97, 1.41], "Sc103": [10.63, 6.34, 7.55], "Si105": [8.72, 10.47, 2.69]}}]}